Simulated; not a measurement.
{"formula": "NiCoO3", "space_group": "P-1", "property": "a calculation that gave no result", "of": {"calculation": "a fit to the energies of spin orders", "settings": {"transition": "Néel"}}, "method": {"name": "a fit to the energies of spin orders, for the crystal as relaxed in r²SCAN+U (U = 2.4 eV on Ni and 2.3 eV on Co)", "program": "The DFT code for the ground state"}, "notes": ["The remaining notes are on the crystal's structure and ground state.", "In our tests on oxides, the gap in r²SCAN with a U missed measured ones by 0.5 eV on average, and was about as often too wide as too narrow.", "r²SCAN+U can choose the wrong magnetic order, or give one to a crystal that really has none."], "caution": "The crystal's structure or ground state is in some doubt; see the notes after the results.", "structure": {"cell": {"a": 4.829, "b": 4.831, "c": 5.248, "alpha": 116.44, "beta": 90.66, "gamma": 119.27}, "sites": [["Ni", "2i", 0.146, 0.289, 0.4348], ["Co", "2i", 0.3372, 0.6858, 0.0261], ["O", "2i", 0.0612, 0.787, 0.2265], ["O", "2i", 0.276, 0.8208, 0.7633], ["O", "2i", 0.45, 0.5082, 0.2339]], "relaxed_in": "r²SCAN+U (U = 2.4 eV on Ni and 2.3 eV on Co)", "starting_structure": "a calculated one from the Materials Project"}, "ground_state": {"method": "r²SCAN+U", "program": "dft", "energy_above_hull_meV_per_atom": 67, "magnetic_order": "antiferromagnetic"}, "notes_on_the_results": {"notes": ["The calculation in r²SCAN+U (U = 2.4 eV on Ni and 2.3 eV on Co) gave no ordering temperature. The couplings were to be fitted to the energies of collinear orders. 17 runs were made, in cells of up to 20 atoms, of which 8 are left out, for moments that changed their sizes or directions. The k-meshes have 60 to 120 points. That leaves too few to fix the couplings, so there are no values. Spins that turn over or change size with their order don't follow a Heisenberg model.", "The remaining notes are on the crystal's structure and ground state.", "The crystal's relaxation began in space group P1 with 10 atoms in the primitive cell, and ended within 0.03 Å of the higher symmetry of space group P-1.", "Against the structure on which the magnetic orders were first compared, the lowest one's relaxation strains the crystal by up to 1.7% and shifts atoms by up to 0.04 Å."]}, "run_times": {"this_calculation": ["r²SCAN+U single point, 14 runs (20 atoms, 60 k-points, spin-polarised): 9 to 18 s each on 16 vCPUs (AMD EPYC), summing to 3.1 min.", "r²SCAN+U single point, 3 runs (10 atoms, 120 k-points, spin-polarised): 28 to 39 s each on 4 vCPUs (AMD EPYC), summing to 1.7 min.", "Together these used 57 vCPU-minutes."]}}